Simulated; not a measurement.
{"formula": "Ca2NiPd3Ga4", "space_group": "P-4m2", "property": "Bader charges", "method": {"name": "r²SCAN, with Bader's analysis of the density", "program": "our DFT code", "known_error": "In our tests on over 100 crystals, our DFT code's and VASP's mean charges of an element differed by 0.01 e in the median, and by about 0.3 e at most, in perchlorates, where our DFT code's match a calculation with all the electrons."}, "notes": ["Sites are numbered by element in the order of the structure's list, and are given only where an element's atoms differ by 0.05 e or more.", "A Bader charge is not an oxidation state: in a salt it's usually smaller, and in an alloy it also counts how the atoms share the space.", "Our own script averages the atoms' charges, and gives any maximum of the density on a bond between two like atoms of a non-metal or metalloid to those atoms.", "Electrons between the atoms, as in an electride, count as an atom's unless the density has a maximum there."], "caution": "The crystal's structure or ground state is in some doubt; see the notes after the results.", "structure": {"cell": {"a": 4.141, "c": 10.623}, "sites": [["Ca", "2g", 0, 0.5, 0.2456], ["Ni", "1a", 0, 0, 0], ["Pd", "1b", 0.5, 0.5, 0], ["Pd", "2g", 0, 0.5, 0.6401], ["Ga", "1c", 0.5, 0.5, 0.5], ["Ga", "1d", 0, 0, 0.5], ["Ga", "2g", 0, 0.5, 0.8767]], "relaxed_in": "r²SCAN", "starting_structure": "a calculated one from the Alexandria database"}, "values": {"mean_charges_e": {"Ca": 1.44, "Ni": -0.37, "Pd": -1.03, "Ga": 0.15}, "charges_of_unlike_sites_e": {"Pd1": -0.82, "Pd2": -1.13, "Ga1": 0.26, "Ga2": 0.26, "Ga3": 0.03}, "mean_basin_volumes_Å3": {"Ca": 13.8, "Ni": 16.6, "Pd": 23.3, "Ga": 17.0}}, "ground_state": {"method": "r²SCAN", "program": "our DFT code", "energy_above_hull_meV_per_atom": 44, "magnetic_order": "ferromagnetic", "kind_of_order_is_decided_in_this_method": false}, "notes_on_the_results": {"notes": ["The remaining notes are on the crystal's structure and ground state.", "The magnetic order is undecided, since the lowest states are too close to rank with confidence. DFT often gives a metal weak moments that the real one lacks, so this one's may not be real."]}, "run_times": {"this_property": ["Our DFT code, r²SCAN single point with Bader charges (10 atoms, 576 k-points, spin-polarised): 64 s on 16 vCPUs (AMD EPYC)."]}}